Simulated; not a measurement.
{"formula": "Cs2PoO3", "space_group": "P-3", "property": "refractive index and optical absorption", "method": {"name": "r²SCAN+rVV10 by independent particles, moved to HSE06's gap, without excitons, local fields, phonons or spin–orbit coupling", "program": "dft", "known_error": "In our tests on 54 crystals with direct gaps over 1.2 eV, it missed the refractive index measured below the gap by 3% on average, while Abbe numbers were about a quarter too high, and absorption near the edge was often only half the measured."}, "notes": ["If p, d or f levels of Po form a band edge, spin–orbit coupling mixes them, which can brighten a weak or forbidden transition, though not one that parity forbids, and can shrink the spread between polarisations.", "Coordinates of k are in the reciprocal axes of the conventional cell.", "The remaining notes are on the crystal's structure and ground state.", "Nearly all the compounds of Po from which the hull is built are copies of like elements' compounds, so a missing competing phase is likelier than usual."], "caution": "Some of these results are doubtful; see the notes after them.", "structure": {"cell": {"a": 6.814, "c": 7.714}, "sites": [["Cs", "1a", 0, 0, 0], ["Cs", "1b", 0, 0, 0.5], ["Cs", "2d", "1/3", "2/3", 0.1148], ["Po", "2d", "1/3", "2/3", 0.6329], ["O", "6g", 0.1087, 0.3897, 0.7541]], "relaxed_in": "r²SCAN+rVV10", "starting_structure": "a guess, made by putting other elements into another crystal's structure, with its cell estimated from like compounds, by learned potentials and a fit to DFT's volumes"}, "values": {"refractive_index_at_long_wavelengths": 1.82, "electronic_permittivity": 3.31, "refractive_index_at_589_nm": 1.86, "refractive_index_at_589_nm_by_polarisation": {"across c": 1.89, "along c": 1.8}, "birefringence_at_long_wavelengths": 0.08, "birefringence_at_589_nm": 0.092, "abbe_number": 27, "onset_of_direct_absorption_at_1_per_μm_eV": 4.69, "onset_above_band_gap_eV": 0.2, "onset_of_direct_absorption_at_10_per_μm_eV": 4.88, "direct_absorption_at_589_nm_per_μm": 0, "efficiency_of_an_ideal_solar_cell_0.5_μm_thick_by_direct_absorption_percent": 0.0}, "ground_state": {"method": "r²SCAN+rVV10", "program": "dft", "energy_above_hull_meV_per_atom": 0, "magnetic_order": "none"}, "notes_on_the_results": {"notes": ["Every transition is moved up by 0.87 eV, which makes the least direct gap 4.68 eV, as in HSE06. The band gap in HSE06 is 4.49 eV, and without phonons nothing is absorbed between the two.", "The transition across r²SCAN+rVV10's least direct gap, at a point near k = (0.33, 0.33, 0.36), is weak: its Kane energy 2|p|²/m is 0.21 eV, as a mean over polarisations (0.31 across c and 0.00 along c). That is summed over the 2 transitions within about 0.03 eV of the lowest. The first transition at that point whose mean Kane energy is 1 eV or more lies 0.95 eV higher.", "Some polarisation reaches 1 per μm at 4.68 eV, and at 4.82 eV all of them do, a spread of 0.14 eV. By axis, it is first reached at 4.68 eV across c and 4.82 eV along c.", "Up to 12 eV, the mean ε₂, smoothed by 0.1 eV, has peaks of 2.5 at 5.2 eV, 3.7 at 6.2 eV, 4.1 at 7.8 eV and 3.3 at 8.8 eV.", "Spin–orbit coupling, which is left out, narrows the least direct gap by 0.07 eV, and may move the onsets by as much.", "The onsets share the error of HSE06's gap. In our tests on crystals other than halides to which it gave 4 to 6 eV, HSE06 missed 14 measured band gaps by 0.4 eV on average, nearly always too narrow, and 28 edges of absorption by as much, either way.", "The remaining notes are on the crystal's structure and ground state.", "Spin–orbit coupling narrows the gap in r²SCAN+rVV10 little, if at all. In our tests on such compounds of Pb, Bi or Po, that gap was typically 20 to 30% narrower than HSE06's, which may itself be too wide."]}, "run_times": {"this_property": ["HSE06 single point with band energies (12 atoms, 18 k-points, bands at 5 k-points): 38 s on 16 vCPUs (Intel Xeon).", "r²SCAN+rVV10 single point with independent-particle optics, 2 runs (12 atoms, 4×4×4 k-mesh): 44 s (1 k-point for the optics, 29 empty bands) and 20 min (57 empty bands, k·p interpolation between the k-points) on 4 vCPUs (Intel Xeon).", "Together these used 94 vCPU-minutes."]}}